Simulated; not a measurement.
{"formula": "La6P2Te3Se", "space_group": "C2/m", "property": "Bader charges", "method": {"name": "r²SCAN+rVV10, with Bader's analysis of the density", "program": "our DFT code", "known_error": "In our tests on over 100 crystals, our DFT code's and VASP's mean charges of an element differed by 0.01 e in the median, and by about 0.3 e at most, in perchlorates, where our DFT code's match a calculation with all the electrons."}, "notes": ["A Bader charge is not an oxidation state: in a salt it's usually smaller, and in an alloy it also counts how the atoms share the space.", "Our own script averages the atoms' charges, and gives any maximum of the density on a bond between two like atoms of a non-metal or metalloid to those atoms.", "Electrons between the atoms, as in an electride, count as an atom's unless the density has a maximum there.", "The values leave out spin–orbit coupling."], "values": {"mean_charges_e": {"La": 1.57, "P": -1.92, "Te": -1.35, "Se": -1.5}, "mean_basin_volumes_Å3": {"La": 23.7, "P": 32.9, "Te": 42.0, "Se": 33.5}}, "structure": {"cell": {"a": 19.432, "b": 4.371, "c": 8.96, "beta": 105.01}, "sites": [["La", "4i", 0.1646, 0, 0.6086], ["La", "4i", 0.1749, 0, 0.0644], ["La", "4i", 0.4894, 0, 0.2577], ["P", "4i", 0.3331, 0, 0.1669], ["Te", "2a", 0, 0, 0], ["Te", "4i", 0.3361, 0, 0.6666], ["Se", "2c", 0, 0, 0.5]], "relaxed_in": "r²SCAN+rVV10", "starting_structure": "a calculated one from the Alexandria database"}, "ground_state": {"method": "r²SCAN+rVV10", "program": "our DFT code", "energy_above_hull_meV_per_atom": 0, "magnetic_order": "none"}, "run_times": {"this_property": ["Our DFT code, r²SCAN+rVV10 single point with Bader charges (12 atoms, 288 k-points): 35 s on 16 vCPUs (AMD EPYC)."]}}